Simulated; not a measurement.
{"formula": "Mo3Sb7", "space_group": "Im-3m", "property": "relaxed structure and ground state", "method": {"name": "vdW-DF3-opt2", "program": "VASP 6.6.1", "in_general": "The crystal is relaxed with density functional theory in VASP, a plane-wave PAW code, using vdW-DF3-opt2, a nonlocal van der Waals functional, with spin. DFT starts from a learned potential's guess (PET-MAD or PET-OMat) where that lies near the starting structure, and from the starting structure too where the guess goes far. A few collinear magnetic orders are tried wherever a moment survives, and the relaxation keeps the starting symmetry unless such an order lowers it. All this is at 0 K, for perfectly ordered crystals, without zero-point energy, spin–orbit coupling or a Hubbard U. VASP gives the energies, forces and stresses, and our own optimiser moves the atoms and the cell, with the stress corrected for the finite cutoff."}, "structure": {"cell": {"a": 9.619}, "sites": [["Mo", "12e", 0.3425, 0, 0], ["Sb", "12d", 0.25, 0, 0.5], ["Sb", "16f", 0.1611, 0.1611, 0.1611]], "relaxed_in": "vdW-DF3-opt2", "starting_structure": "a calculated one from the Alexandria database", "before_relaxation": {"space_group": "Im-3m", "cell": {"a": 9.648}, "sites": [["Mo", "12e", 0.3409, 0, 0], ["Sb", "12d", 0.25, 0, 0.5], ["Sb", "16f", 0.1603, 0.1603, 0.1603]]}}, "values": {"volume_Å3_per_atom": 22.25, "density_g_per_cm3": 8.51, "formation_energy_eV_per_atom": 0.006, "band_gap_eV": 0.0, "magnetic_order": "none"}, "notes_on_the_results": {"notes": ["Relaxed Mo₃Sb₇: space group Im-3m, 20 atoms in the primitive cell, 22.25 Å³ per atom, 8.51 g/cm³", "Neighbours: Mo has 8 Sb (4 at 2.80 and 4 at 2.84 Å) and 1 Mo at 3.03 Å. Sb1 has 4 Mo at 2.84 Å and 4 Sb at 3.40 Å. Sb2 has 3 Mo at 2.80 Å and 4 Sb (1 at 2.96 and 3 at 3.10 Å).", "Formation energy: 0.006 eV per atom, from bcc Mo (space group Im-3m) and rhombohedral Sb (space group R-3m).", "Magnetism: no moments. No lower state came from starting with parallel or opposed spins.", "Band gap (vdW-DF3-opt2): none, so it is a metal. The density of states at the Fermi level, averaged over about 0.1 eV, is 0.96 per eV per atom."]}, "run_times": {"this_calculation": ["The learned potential PET-MAD, first guess at the structure, which DFT may not use (20 atoms): 14 s on 4 vCPUs (AMD EPYC).", "VASP, vdW-DF3-opt2 single point, 9 runs: from 96 s (20 atoms, 4×4×4 k-mesh, light settings) to 28 min (40 atoms, 32 k-points, spin-polarised, light settings) on 32 vCPUs, summing to 84 min.", "The learned potential PET-OMat, finite-difference Hessian to precondition DFT's relaxation (20 atoms): 7 s on 4 vCPUs (Intel Xeon).", "VASP, vdW-DF3-opt2 relaxation (20 atoms, 4×4×4 k-mesh, 4 steps): 7.5 min on 32 vCPUs (AMD EPYC).", "VASP, vdW-DF3-opt2 single point with band energies (20 atoms, 5×5×5 k-mesh, bands at 32 k-points): 11 min on 32 vCPUs (AMD EPYC).", "Together these used 55 vCPU-hours."]}}